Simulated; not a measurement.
{"formula": "Sr5CaMg", "space_group": "P4/mmm", "property": "magnetic ground state among collinear orders", "method": {"name": "r²SCAN", "program": "dft", "known_error": "On metals with no moment on V to Ni or in an f shell in our tests, it told rightly whether a magnet has a net moment or is an antiferromagnet in 4 of 7, gave moments to 7 of 18 that have no magnetic order, and made weak magnets' moments several times too large. Its competing phases and elements may have used any of our builds. Put on one zero, their energies agreed within 0.13 meV per atom in nine of ten, but about one magnetic run in fifty ended in another state."}, "notes": ["The moments are spins alone, and a site's is that within a sphere whose radius is about 0.4 of its atom's shortest bond.", "A label such as Sr2 counts that element's sites, in the structure's order."], "caution": "Some of these results are doubtful; see the notes after them.", "structure": {"cell": {"a": 5.836, "c": 10.519}, "sites": [["Sr", "1a", 0, 0, 0], ["Sr", "4i", 0, 0.5, 0.2999], ["Ca", "1c", 0.5, 0.5, 0], ["Mg", "1b", 0, 0, 0.5]], "relaxed_in": "r²SCAN", "starting_structure": "a calculated one from the Alexandria database"}, "values": {"magnetic_order": "antiferromagnetic", "kind_of_order_is_decided_in_this_method": true, "net_moment_μB_per_formula_unit": 0.0}, "ground_state": {"method": "r²SCAN", "program": "dft", "energy_above_hull_meV_per_atom": 97}, "notes_on_the_results": {"notes": ["By their coarse meshes of k-points, the list's energies can be several meV off.", "Spins are parallel out to 5.90 Å, and opposed in all of the Sr2–Sr2 pairs at 6.31 Å and in none of the Mg–Sr2 pairs at 6.86 Å. The spins form (001) layers 2.1 to 6.3 Å apart, three up and three down. DFT often gives a metal weak moments that the real one lacks, so this one's may not be real.", "This is the lowest state found from seven collinear starts. The list's distances and energies, per magnetic atom, are from rougher runs with fewer k-points, on the structure relaxed from parallel spins. With the two compared states relaxed and with the full k-points, this state lies 15.3 meV per magnetic atom below parallel spins. Most of the moment lies outside the spheres of the atoms that count as magnetic, so these energies aren't couplings between those atoms' spins. The list leaves out the state without moments, which lies at +12.8. The atoms that count as magnetic here are 4/5 of the Sr and all of the Mg."]}}